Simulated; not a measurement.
{"formula": "FeB4", "space_group": "Pnnm", "property": "dilute substitutional solute", "of": {"solute": "Al"}, "method": {"name": "r²SCAN supercell, relaxed in a fixed cell and corrected for its strain", "program": "dft", "known_error": "In pure non-magnetic metals, plain r²SCAN missed 22 measured heats of solution by 0.13 eV on average and up to 0.5, 32 changes of volume by 0.6 Å³ and up to 3.8, with transition metals' the worst, and 18 bindings with a vacancy by 0.07 eV and up to 0.2, and all three heats at saturation were 0.3 to 0.7 eV too high; no compound was checked; no magnet was checked in this functional."}, "notes": ["One atom of Al took the place of one of Fe or B in a ferromagnetic supercell of 100 atoms that repeats every 9.2 Å, and the atoms were relaxed in the fixed cell. Each of three unlike sites was calculated.", "An element's sites are numbered in the order in which the structure lists them.", "The remaining notes are on the crystal's structure and ground state.", "The measured crystal that matches it was made under high pressure, and may be only metastable at normal pressure.", "r²SCAN puts the magnetic metals Cr, Fe and Co too low in energy beside many of their compounds, so one that has been made can seem unstable, most of all where that element is among its competing phases."], "caution": "Some of these results are doubtful; see the notes after them.", "structure": {"cell": {"a": 4.516, "b": 5.251, "c": 2.997}, "sites": [["Fe", "2a", 0, 0, 0], ["B", "4g", 0.1618, 0.3731, 0], ["B", "4g", 0.2478, 0.6874, 0]], "relaxed_in": "r²SCAN", "starting_structure": "a measured one from the Crystallography Open Database"}, "values": {"heat_of_solution_from_its_element_eV": null, "heat_of_solution_at_saturation_eV": null, "change_of_volume_Å3_per_solute_atom": null}, "ground_state": {"method": "r²SCAN", "program": "dft", "energy_above_hull_meV_per_atom": 14, "magnetic_order": "ferromagnetic", "kind_of_order_is_decided_in_this_method": false}, "notes_on_the_results": {"notes": ["With the Al on Fe, a check fails. It changes the moments of atoms over 5.0 Å away by up to 0.6 μB, so the supercell has left the crystal's magnetic state. So the numbers below are only as calculated, and none counts as a value.", "Its heat of solution on Fe is 1.26 eV, counted from fcc Al (space group Fm-3m). That is for the growth of the host that favours the solute most, with a chemical potential, counted from the element at 0 K, of −0.53 eV for Fe, in equilibrium with elemental B and solid FeB from the Materials Project. The heat would be 2.37 eV on B2 and 2.73 eV on B1, in the growth that favours each. At saturation the heat on Fe is 1.77 eV, with chemical potentials, counted from the elements at 0 K, of −0.51 eV for Al and −0.53 eV for Fe, in equilibrium with elemental B, solid FeB from the Materials Project and solid Fe₂AlB₂ from the Materials Project. The higher the heat at saturation, the less dissolves.", "With the Al on Fe, relaxing moves the nearest atoms: 12 B by 0.02 Å outwards on average. The Al stays on the site, and as nearest neighbours has 12 B at 2.02 to 2.27 Å. By the cell's stress and the host's bulk modulus, each atom of Al would swell the crystal by 4.3 Å³, or 61% of a mean atom's volume. For the fixed cell's strain, 0.02 eV has been taken off its energy there. For a large misfit, larger cells changed the heats by up to 0.2 eV in our three tests, and may change them by more. The Al has next to no moment. It changes the crystal's net moment by +0.07 μB.", "On B2 the Al would change the volume by +8.6 Å³, and has 4 B at 2.05 to 2.20 Å and 3 Fe at 2.19 to 2.28 Å. On B1 it would change the volume by +9.6 Å³, and has 5 B at 1.95 to 2.13 Å and 3 Fe at 2.21 to 2.31 Å.", "No site between the atoms was calculated. Each cell was relaxed again after the Al had been pushed 0.3 Å off its place, so that no symmetry could hold it. That gained no more than 0.02 eV. A lower form may still have been missed. Zero-point motion and the entropy of vibrations are left out.", "The remaining notes are on the crystal's structure and ground state.", "The magnetic order is undecided, since the lowest states are too close to rank with confidence. DFT often gives a metal weak moments that the real one lacks, so this one's may not be real."]}, "run_times": {"this_property": ["Choice of a supercell: 2 s on 16 vCPUs (AMD EPYC).", "r²SCAN single point (10 atoms, 1,920 k-points, spin-polarised): 48 s on 16 vCPUs (AMD EPYC).", "r²SCAN single point, 5 runs: from 42 s (10 atoms, 1,920 k-points, spin-polarised) to 8.5 min (100 atoms, 192 k-points, spin-polarised) on 16 vCPUs (AMD EPYC), summing to 19 min.", "r²SCAN relaxation in a fixed cell, 10 runs (100 atoms, 24 k-points): from 43 s (8 steps) to 6.6 min (spin-polarised, 15 steps) on 16 vCPUs (AMD EPYC), summing to 28 min.", "Together these used 13 vCPU-hours.", "Its runs, timed or not, include those on the perfect crystal, but not any shared ones behind its elements' energies and its competing phases."]}}